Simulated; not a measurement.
{"formula": "Ba3CaTc2O9", "space_group": "P-3m1", "property": "band gap", "method": {"name": "HSE06, without phonons or spin–orbit coupling", "program": "dft", "known_error": "In our one test on a magnet of a 4d or 5d metal HSE06's gap was about 2 eV wider than the measured one, and in 44 magnetic insulators of 3d metals it missed by 0.7 eV on average."}, "notes": ["Whether the gap is direct is judged in the zone of the magnetic cell, which is twice as large as the crystal's primitive cell and folds its bands.", "The remaining notes are on the crystal's structure and ground state.", "r²SCAN can choose the wrong magnetic order, or give one to a crystal that really has none."], "caution": "Some of these results are doubtful; see the notes after them.", "values": {"band_gap_eV": 1.4, "gap_type": "direct", "least_direct_gap_eV": 1.4}, "structure": {"cell": {"a": 5.822, "c": 7.176}, "sites": [["Ba", "1a", 0, 0, 0], ["Ba", "2d", "1/3", "2/3", 0.3337], ["Ca", "1b", 0, 0, 0.5], ["Tc", "2d", "1/3", "2/3", 0.8399], ["O", "3e", 0.5, 0, 0], ["O", "6i", 0.1791, 0.8209, 0.688]], "relaxed_in": "r²SCAN", "starting_structure": "a calculated one from the Alexandria database"}, "ground_state": {"method": "r²SCAN", "program": "dft", "energy_above_hull_meV_per_atom": 0, "band_gap_eV": 0.11, "magnetic_order": "antiferromagnetic", "kind_of_order_is_decided_in_this_method": false}, "notes_on_the_results": {"notes": ["HSE06's state is the lower of two that were found with the d or f orbitals filled differently, by 11 meV per atom.", "HSE06 can hold up moments and open a false gap in a compound of a 4d or 5d metal that is really a metal, as many ruthenates and molybdates are.", "The remaining notes are on the crystal's structure and ground state.", "The magnetic order is in doubt, since the runs that ranked the orders may have filled the orbitals differently.", "In its magnetic order, a distortion strains the crystal by up to 1.5% and shifts atoms by up to 0.02 Å, which is averaged out in the structure that is given."]}, "run_times": {"this_property": ["HSE06 single point with band energies (30 atoms, 30 k-points, bands at 8 k-points, spin-polarised): 2.3 min on 16 vCPUs (Intel Xeon).", "HSE06 single point with band energies (30 atoms, 30 k-points, bands at 8 k-points, spin-polarised): 2.7 min on 32 vCPUs (Intel Xeon).", "PBEsol+U single point, 6 runs (30 atoms, 9 k-points, spin-polarised): 10 to 24 s each on 4 vCPUs (Intel Xeon), summing to 1.8 min.", "PBEsol+U search for the lowest filling of the orbitals (30 atoms, 9 k-points, spin-polarised, light settings): 7.6 min on 4 vCPUs (Intel Xeon).", "Together these used 2.7 vCPU-hours."]}}